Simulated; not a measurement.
{"formula": "YScNi", "space_group": "P2_1/m", "property": "Bader charges", "method": {"name": "r²SCAN, with Bader's analysis of the density", "program": "our DFT code", "known_error": "In our tests on over 100 crystals, our DFT code's and VASP's mean charges of an element differed by 0.01 e in the median, and by about 0.3 e at most, in perchlorates, where our DFT code's match a calculation with all the electrons."}, "notes": ["Sites are numbered by element in the order of the structure's list, and are given only where an element's atoms differ by 0.05 e or more.", "A Bader charge is not an oxidation state: in a salt it's usually smaller, and in an alloy it also counts how the atoms share the space.", "Our own script averages the atoms' charges, and gives any maximum of the density on a bond between two like atoms of a non-metal or metalloid to those atoms.", "Electrons between the atoms, as in an electride, count as an atom's unless the density has a maximum there."], "values": {"mean_charges_e": {"Y": 1.34, "Sc": 1.24, "Ni": -2.58}, "charges_of_unlike_sites_e": {"Ni1": -2.76, "Ni2": -2.43, "Ni3": -2.54}, "mean_basin_volumes_Å3": {"Y": 18.3, "Sc": 13.7, "Ni": 31.5}}, "structure": {"cell": {"a": 6.738, "b": 4.665, "c": 12.127, "beta": 90.92}, "sites": [["Y", "2e", 0.0081, 0.25, 0.2848], ["Y", "2e", 0.5201, 0.25, 0.383], ["Y", "2e", 0.6162, 0.25, 0.0869], ["Sc", "2e", 0.0364, 0.25, 0.9171], ["Sc", "2e", 0.137, 0.25, 0.5508], ["Sc", "2e", 0.6476, 0.25, 0.7825], ["Ni", "2e", 0.2149, 0.25, 0.1078], ["Ni", "2e", 0.2739, 0.25, 0.757], ["Ni", "2e", 0.7613, 0.25, 0.564]], "relaxed_in": "r²SCAN", "starting_structure": "a calculated one from the Alexandria database"}, "ground_state": {"method": "r²SCAN", "program": "our DFT code", "energy_above_hull_meV_per_atom": 27, "magnetic_order": "none"}, "run_times": {"this_property": ["Our DFT code, r²SCAN single point with Bader charges (18 atoms, 224 k-points): 32 s on 16 vCPUs (AMD EPYC)."]}}